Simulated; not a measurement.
{"formula": "Mg", "space_group": "R-3m", "property": "Bader charges", "method": {"name": "r²SCAN, with Bader's analysis of the density", "program": "our DFT code", "known_error": "In our tests on over 100 crystals, our DFT code's and VASP's mean charges of an element differed by 0.01 e in the median, and by about 0.3 e at most, in perchlorates, where our DFT code's match a calculation with all the electrons."}, "notes": ["A Bader charge is not an oxidation state: in a salt it's usually smaller, and in an alloy it also counts how the atoms share the space.", "Our own script averages the atoms' charges, and gives any maximum of the density on a bond between two like atoms of a non-metal or metalloid to those atoms.", "Electrons between the atoms, as in an electride, count as an atom's unless the density has a maximum there."], "caution": "Some of these results are doubtful; see the notes after them.", "structure": {"cell": {"a": 3.179, "c": 23.267}, "sites": [["Mg", "3a", 0, 0, 0], ["Mg", "6c", 0, 0, 0.222]], "relaxed_in": "r²SCAN", "starting_structure": "a calculated one from the Alexandria database"}, "values": {"mean_charges_e": {"Mg": null}, "mean_basin_volumes_Å3": {"Mg": 19.9}, "electrons_outside_the_atoms_per_formula_unit": null}, "ground_state": {"method": "r²SCAN", "program": "our DFT code", "energy_above_hull_meV_per_atom": 6, "magnetic_order": "none"}, "notes_on_the_results": {"notes": ["The density has maxima away from the nuclei, whose 0.27 electrons per formula unit belong to no atom.", "Some are so faint that a small change of the density could remove them. Mg has +0.27 e with them and about +0.00 without, so its charge is not settled.", "The basins leave out 12% of the cell, where the density is under 0.001 electrons per bohr³ or belongs to no atom.", "The remaining notes are on the crystal's structure and ground state.", "The crystal's relaxation began in space group C2/m with 3 atoms in the primitive cell, and ended within 0.03 Å of the higher symmetry of space group R-3m.", "The crystal lies 6 meV per atom above another structure of this formula, a measured one (COD 9012001) in space group P6_3/mmc."]}, "run_times": {"this_property": ["Our DFT code, r²SCAN single point with Bader charges (3 atoms, 3,240 k-points): 15 s on 16 vCPUs (Intel Xeon)."]}}